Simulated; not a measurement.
{"formula": "La2Ti2O7", "space_group": "P2_1", "property": "the gap in a hybrid that is tuned to an exact condition in this crystal", "method": {"name": "an optimally tuned hybrid, starting from the crystal as relaxed in r²SCAN", "program": "Our DFT code; Quantum ESPRESSO 7.5 and the patched development version 8.0dev_s227 for the tuning; Wannier90 4.0.3", "run_in": "an optimally tuned hybrid with spin–orbit coupling", "in_general": "It is a PBE-based variant of Wing et al.'s hybrid (arXiv:2012.03278). Exact exchange has a share 1/ε∞ at long range. At short range it is tuned until removing an electron from a valence Wannier function costs its level's depth. Elements beyond Ni bring spin–orbit coupling. On 16 simple solids' measured cells, ours missed measured gaps by 0.13 eV on average, 0.4 at worst, allowing for omitted zero-point motion. Quantum ESPRESSO gives the energies, Wannier90 the function, pydefect the images' term and our DFT code the bands. Our own scripts find the share and the function's level and spread, and take spin–orbit coupling and off-mesh edges from a simpler hybrid.", "caveats": ["With r²SCAN's permittivity in place of a hybrid's, this version's gaps lay 0.1 eV under the published method's on average in 16 solids, and 0.3 eV under at most."]}, "notes": ["The crystal as relaxed in r²SCAN was calculated, with no atom moved, in a hybrid based on PBE whose share of exact exchange changes smoothly with the distance between electrons, from one value to another, and is half-way at 1.3 Å. That distance, set by a range parameter of 0.2 per bohr, is held fixed. Quantum ESPRESSO and Wannier90 tuned the share, and our DFT code gave the bands.", "The share at short range was tuned on a Wannier function of the topmost isolated valence bands (21 per formula unit), the one whose mean level was highest in a first trial. Its centre is at O, and its spread is 1.38 Å².", "None of the solids behind this hybrid's stated error has an element beyond Ba, so its error here may be larger."], "values": {"band_gap_by_the_optimally_tuned_hybrid_in_eV": 4.8, "excess_of_the_least_direct_gap_over_the_band_gap_by_the_optimally_tuned_hybrid_in_eV": 0.01, "tuned_share_of_exact_exchange_at_short_range_in_%": 21.7, "spread_of_the_Wannier_function_that_it's_tuned_on_in_Å²": 1.38}, "structure": {"cell": {"a": 7.784, "b": 5.564, "c": 13.078, "beta": 98.57}, "sites": [["La", "2a", 0.1474, 0, 0.0819], ["La", "2a", 0.2267, 0.5906, 0.4026], ["La", "2a", 0.2792, 0.0963, 0.6148], ["La", "2a", 0.3505, 0.5429, 0.8894], ["Ti", "2a", 0.0318, 0.5845, 0.6193], ["Ti", "2a", 0.0775, 0.0533, 0.8225], ["Ti", "2a", 0.4168, 0.5491, 0.1741], ["Ti", "2a", 0.4726, 0.0858, 0.379], ["O", "2a", 0.0334, 0.3308, 0.5178], ["O", "2a", 0.0297, 0.8959, 0.686], ["O", "2a", 0.0864, 0.7929, 0.9076], ["O", "2a", 0.1033, 0.3861, 0.7266], ["O", "2a", 0.1216, 0.2734, 0.9303], ["O", "2a", 0.1741, 0.6319, 0.1952], ["O", "2a", 0.2233, 0.0508, 0.3924], ["O", "2a", 0.2733, 0.6612, 0.5932], ["O", "2a", 0.3274, 0.0217, 0.8084], ["O", "2a", 0.3834, 0.2782, 0.1028], ["O", "2a", 0.4033, 0.7633, 0.0611], ["O", "2a", 0.4381, 0.4001, 0.3154], ["O", "2a", 0.476, 0.3302, 0.5197], ["O", "2a", 0.4897, 0.8919, 0.2704]], "relaxed_in": "r²SCAN", "starting_structure": "a measured one from the Crystallography Open Database"}, "notes_on_the_results": {"notes": ["At long range the share is 19.4%, the inverse of the electronic permittivity, which by perturbation theory in r²SCAN is 5.17, the mean of the principal values 4.87, 5.27 and 5.36.", "In exact theory, taking an electron out of the highest filled level costs just that level's depth. A solid's bands are too spread out to show whether a hybrid obeys this, so it is asked of the function. In a cell of 88 atoms, with 0.36 eV added for the hole's periodic images, taking the electron out cost 0.06 eV more than the depth at a share of 20%, and 0.25 eV less than the depth at a share of 28%. A straight line through those gives the tuned share, 21.7%. An error of a tenth in the images' term would move that by 0.9 points.", "Band gap in the tuned hybrid, with spin–orbit coupling: 4.80 eV, indirect, from a point near k = (0, 0.18, 0) to Γ. At their nearest, the two edges' k-points lie 0.20 Å⁻¹ apart. The least direct gap is 4.81 eV, at Γ. Without the coupling the band gap is 4.81 eV. The change that the coupling makes was found on a coarser k-mesh. Here k is in the reciprocal axes of the conventional cell."]}, "run_times": {"this_calculation": ["Our DFT code, r²SCAN DFPT permittivity and Born charges with their ground state (44 atoms, 18 k-points, further k-points of its own for the field's response): 51 s on 16 vCPUs (AMD EPYC).", "pydefect, image-charge correction: 2 s on 4 vCPUs (AMD EPYC).", "Our DFT code, PBE-based global hybrid single point with band energies, 2 runs (44 atoms): 5.6 min (9 k-points, bands at 8 k-points) and 12 min (12 k-points, bands at 7 k-points) on 16 vCPUs.", "Our DFT code, range-separated hybrid single point, 2 runs (44 atoms): 4.0 min (9 k-points) and 6.1 min (12 k-points) on 16 vCPUs (Intel Xeon).", "Our DFT code, r²SCAN+SOC single point with band energies (44 atoms, 12 k-points, with a search for the band edges over many further k-points): 65 s on 16 vCPUs (AMD EPYC).", "Our DFT code, PBE-based global hybrid+SOC single point with band energies (44 atoms, 9 k-points, bands at 1 k-point): 59 min on 8 vCPUs (Intel Xeon)."]}}